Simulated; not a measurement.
{"formula": "SrCaPt2Zn", "space_group": "Imm2", "property": "optical response and colour of a metal", "method": {"name": "r²SCAN", "program": "dft", "known_error": "In our tests on 21 metals, its reflectance near 633 nm missed the measured one by 4 percentage points in the median, but by 19 to 28 in copper, TiN and AuAl₂, and in an earlier test by 38 in VN."}, "notes": ["The spectrum is that of independent particles, without local fields or spin–orbit coupling. The free electrons' damping isn't calculated, but taken as 0.1 eV. The transitions between bands are smeared by 0.1 eV, and their lifetimes, which would smooth peaks and dips, are left out.", "A reflectance is a flat surface's at normal incidence, and the colour is that of its mirror reflection in daylight. They and ε are means over polarisations. The film is free-standing and has that mean ε, and the sunlight is AM1.5G. The sphere is far smaller than the wavelength, and a value for a range is a mean over photon energy.", "The lowest plasmon is taken as the first energy at which ε₁ rises through zero with an ε₂ under 2, or under 5 if that zero is sharp. The strongest peak of energy loss can lie far higher. Over 8 eV ε₁ often grazes zero, so the plasmon can be many eV wide, and another zero could have counted. Its energy hasn't been tested against measurement."], "structure": {"cell": {"a": 4.292, "b": 5.716, "c": 9.025}, "sites": [["Sr", "2a", 0, 0, 0], ["Ca", "2a", 0, 0, 0.3917], ["Pt", "4d", 0, 0.2553, 0.6986], ["Zn", "2b", 0, 0.5, 0.1967]], "relaxed_in": "r²SCAN", "starting_structure": "a calculated one from the Open Quantum Materials Database"}, "values": {"unscreened_plasma_energy_of_free_electrons_eV": 4.74, "least_unscreened_plasma_energy_over_polarisations_eV": 3.83, "polarisation_of_plasmon_and_onset": "along a", "lowest_plasmon_eV": 9.36, "interband_onset_eV": null, "reflectance_percent": {"450 nm": 41, "550 nm": 43, "633 nm": 43, "650 nm": 45}, "permittivity_at_633_nm": {"ε1": -0.72, "ε2": 9.7}, "interband_ε2": {"0.5 eV": 25, "0.75 eV": 24, "1 eV": 25, "1.25 eV": 14, "1.5 eV": 11, "2 eV": 9.6, "3 eV": 8.6, "5 eV": 6.0}, "plasmonic_quality_−ε1/ε2_at_633_nm": 0.07, "colour_CIELAB": {"L*": 71, "a*": -2, "b*": 2, "C*": 3}, "sunlight_absorbed_by_an_opaque_piece_percent": 46, "daylight_through_a_10_nm_film_percent": 40, "width_of_hyperbolic_range_eV": 0.0, "absorption_of_a_small_sphere_in_water_um2_per_um3": {"400 to 700 nm": 22, "700 to 1350 nm": 9.3}, "mean_interband_ε2_from_800_to_2500_nm": 20}, "ground_state": {"method": "r²SCAN", "program": "dft", "energy_above_hull_meV_per_atom": 11, "magnetic_order": "none"}, "notes_on_the_results": {"notes": ["The free electrons' plasma energy is 4.74 eV (5.6 along a, 4.6 along b and 3.8 along c). The plasmon is given for light polarised along a, where the crystal conducts best. That polarisation's ε₁ first rises through zero at 3.63 eV, but with an ε₂ of 6.6 that is too damped to count as a plasmon. The lowest zero that is sharp, or has little loss, is the plasmon at 9.36 eV.", "For light polarised along a, the ε₂ of the transitions between bands is already over 1 at 0.3 eV, the lowest energy that is looked at, so no onset is given. A clear window, in which it stays under 1 just above the plasmon, is looked for only where the plasmon lies under 5 eV.", "At 633 nm, by axis, ε is −4.2 + 8.9i along a, 0.84 + 15i along b and 1.2 + 5.2i along c. Depending on the polarisation, it reflects 53% along a, 48% along b and 27% along c, a contrast of 26 points.", "Between 0.5 and 5 eV, a small sphere of it in water absorbs with its most prominent peak at 1.94 eV, where its cross-section for each volume is 20 μm² per μm³ and ε is −4.8 + 8.7i for the polarisation that absorbs most. By 5 eV that cross-section has risen further, to 95. The sphere's plasmon needs ε₁ near −3.5 and a small ε₂.", "From 1.49 eV to 4.95 eV, ε₁ is negative for one polarisation and positive for another, and that is the widest of several such stretches. But to count as hyperbolic it has to be larger in size than ε₂ in both, and no such range is 0.05 eV wide. Within that stretch it comes nearest at 4.32 eV, where ε is −2.1 + 7.2i along a, −3.7 + 4.5i along b and 7.2 + 8.3i along c."]}, "run_times": {"this_property": ["r²SCAN single point with independent-particle optics (5 atoms, 576 k-points, 288-point k-mesh for the optics, 87 bands, k·p interpolation between the k-points): 70 s on 4 vCPUs (AMD EPYC)."]}}